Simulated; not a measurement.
{"formula": "Ba4BiAsI2", "space_group": "P2/m", "property": "orbital make-up of the electronic states", "method": {"name": "r²SCAN+rVV10, with Löwdin's projections of the states", "program": "our DFT code", "known_error": "In our tests on 61 crystals, our DFT code and VASP agreed within 0.05 eV on a centre and 1 point on a share nine times in ten, but another choice of orbitals often changes a share by 10 to 60% of itself, and typically moves a centre by 0.1 eV, or by 0.3 for an early metal's d and 0.7 for a metal's p."}, "notes": ["Our DFT code projects the states on free atoms' orbitals, made orthogonal by Löwdin's method, and our own script averages over energy, so counts and shares are approximate.", "A shell's centre is the mean energy of the middle 80% of its filled states, over all its element's atoms, and its marks are the means around their 10% and 90% points. Its count includes its share of the bonds, so a formally empty shell has one too.", "Energies are from the valence-band top, and states are counted down to −17 eV. A shell may have gaps between its marks, so its centre is a mean and needn't be a level. Weight in a distant band can pull a mark far out, and the centre too.", "The shares of the highest filled and the lowest empty state are means over any states that are degenerate with them. Those within 0.3 eV can differ, since a flatter band nearby can outweigh that state.", "The rest of the states lies in shells that aren't named, such as most elements' outer s, or in no orbital, as between the atoms. Most metals' empty p shells aren't projected on, so their neighbours' counts and shares take in part of that weight.", "The empty d shell of Ba is projected on for the shares, and not for the counts.", "The d shell of Ba is wide enough to take in part of the neighbours' states, so its weight in the filled states can be too high.", "These states are calculated without spin–orbit coupling, which would split Ba 5p, Bi 6p and I 5p, and could mix or swap the make-up of the band edges.", "The remaining notes are on the crystal's structure and ground state.", "The ground state's two gaps alone don't show whether spin–orbit coupling has inverted the bands.", "Without spin–orbit coupling, the gap in r²SCAN+rVV10 of a compound of Pb, Bi or Po can be far wider than the real one, as it is in PbTe and Bi₂Te₃.", "With spin–orbit coupling a gap in r²SCAN+rVV10 is usually too narrow, unless the bands are inverted, so it needn't be nearer the real one than the gap without."], "structure": {"cell": {"a": 8.599, "b": 4.952, "c": 8.703, "beta": 109.23}, "sites": [["Ba", "2m", 0.2737, 0, 0.7894], ["Ba", "2n", 0.251, 0.5, 0.2159], ["Bi", "1a", 0, 0, 0], ["As", "1e", 0.5, 0.5, 0], ["I", "1f", 0, 0.5, 0.5], ["I", "1g", 0.5, 0, 0.5]], "relaxed_in": "r²SCAN+rVV10", "starting_structure": "a calculated one from the Alexandria database"}, "values": {"filled_shells": {"Ba 5p": {"electrons_per_atom": 6.0, "centre_eV": -13.41, "lower_mark_eV": -13.7, "upper_mark_eV": -13.2}, "Bi 6s": {"electrons_per_atom": 1.8, "centre_eV": -9.05, "lower_mark_eV": -10.0, "upper_mark_eV": -9.0}, "Bi 6p": {"electrons_per_atom": 5.0, "centre_eV": -0.54, "lower_mark_eV": -1.3, "upper_mark_eV": -0.2}, "As 4s": {"electrons_per_atom": 1.8, "centre_eV": -8.68, "lower_mark_eV": -9.5, "upper_mark_eV": -8.6}, "As 4p": {"electrons_per_atom": 5.0, "centre_eV": -0.73, "lower_mark_eV": -1.1, "upper_mark_eV": -0.4}, "I 5p": {"electrons_per_atom": 5.7, "centre_eV": -3.93, "lower_mark_eV": -4.3, "upper_mark_eV": -3.5}}, "shares_within_0.3_eV_of_the_valence_band_top_percent": {"Bi 6p": 56, "Ba 5d": 31, "As 4p": 9, "I 5p": 1, "the rest": 3}, "shares_within_0.3_eV_of_the_conduction_band_bottom_percent": {"Ba 5d": 93, "Bi 6p": 1, "I 5p": 1, "As 4p": 1, "the rest": 5}, "shares_of_the_highest_filled_state_percent": {"Bi 6p": 67, "Ba 5d": 27, "I 5p": 3, "the rest": 2}, "shares_of_the_lowest_empty_state_percent": {"Ba 5d": 95, "the rest": 5}}, "ground_state": {"method": "r²SCAN+rVV10", "program": "our DFT code", "energy_above_hull_meV_per_atom": 11, "magnetic_order": "none"}, "notes_on_the_results": {"notes": ["The highest energy at which Ba 5p holds most of the states is −13.03 eV, and the next band begins 3.90 eV above that."]}, "run_times": {"this_property": ["Our DFT code, r²SCAN+rVV10 single point with density of states, 2 runs (8 atoms, 96 k-points, 539-point k-mesh for the density of states): 29 s each on 16 vCPUs (Intel Xeon).", "Of these, the runs added for the analysis of the shells (methods run: r²SCAN+rVV10) used 7.7 vCPU-minutes.", "Of these, the runs added for the analysis of the band edges (methods run: r²SCAN+rVV10) used 7.7 vCPU-minutes.", "A calculation may also rest on runs that weren't added for it."]}}